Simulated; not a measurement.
{"property": "binding energies and charge levels of a defect pair", "host": "zinc-blende InP", "formula": "InP", "space_group": "F-43m", "defect": "O on a site of P next to Sn on a site of In", "symbol": "O_P–Sn_In", "method": "The defects' values and the gaps are calculated by DFT, and not measured. The main ones are the hybrid HSE06's, with r²SCAN's beside them where those were obtained. The program is the DFT code, a plane-wave PAW code, at 420 eV, with one mean-value k-point in each supercell. In every functional the cell is held at r²SCAN's lattice, and the host's sites and the distances between them are r²SCAN's. At each charge r²SCAN relaxed many starts in the small cell (sites, bonds made or broken, spins and random moves), and the best of those in the main cell. HSE06 then relaxed the best few at the charges that might be stable, with further starts where a carrier might settle on one atom. In the main cell the lowest states' energies add r²SCAN's change from that k-point to a 2×2×2 mesh. Charged cells have Kumagai and Oba's correction (Phys. Rev. B 89, 195205), by our own code, with the static permittivity. Band edges are the perfect crystal's in the same functional, a hybrid's from a coarse mesh plus r²SCAN's change to a fine one, and they aren't shifted to the measured gap. As a check of the size, r²SCAN's lowest structures were relaxed again in the large cell. There is no spin–orbit coupling, dispersion term or vibrational energy. Each run's spin is collinear and fixed. Open shells with no net spin were tried only on dangling bonds in a covalent crystal, or where some moments had turned over by themselves. Holes on separate anions were mostly tried only with parallel spins, so their net spin is undecided.", "known_error": "Against 60 measured levels of pairs, most of them in Si and none a deep one in an oxide, this method's HSE06 missed by 0.09 eV on average and by at most 0.42, so close levels or spins may be in the wrong order, and 14 of the 60 came out metastable or at or beyond a band's edge. Against 18 measured binding energies HSE06 missed by 0.21 eV on average and by at most 0.74, nearly always binding too strongly. Other functionals' values weren't checked against measurements. Levels in wide-gap oxides and nitrides are probably less sure, since they move with the share of exact exchange. The large cell moved about 95% of r²SCAN's levels and bindings by 0.09 eV or less, though it tends to move a layered host's further. Searching 61 defects again, with three times the random moves, found a lower state in HSE06 for 5 of them, by 0.2 to 0.5 eV, and at 7 of 183 stable charges.", "definitions": "The two parts are nearest neighbours of their kinds of site, and an interstitial lies beside its partner or on an atom beside it. A binding energy is the separate parts' energy less the pair's, so it's positive where they attract. At a fixed charge the parts share it in the cheapest way that their counted states allow, which may leave a hole (h⁺) or an electron (e⁻) to the crystal. At a given Fermi level each has its own stable charge, and electrons come and go at that level. A neutral defect is the lowest of its neutral state and its charged ones with their carriers given to the crystal, at the band's edge or self-trapped. Each charge has the lowest sites, shape and spin that were found for it, so a level may join states on unlike sites. Levels are thermodynamic. Stable charges, structures and unlabelled values are HSE06's. A level at or just beyond an edge is of a localised state, and may lie inside the real gap, above all where HSE06's is too narrow. Another functional's values are for the same charges, from its own valence band, and may lie outside its own gap. They're left out where no such state was obtained in it, or its lowest isn't counted. A state isn't counted if a carrier has over 30% of its weight spread on the far half of the atoms, so shallow, hydrogen-like levels are missing, and such a donor or acceptor shows as charged across the gap. Nor is one in which the host breaks down at an extreme charge, by joining its anions with more holes than the parts bring or by further atoms leaving their sites, though most that have a milder charge's shape do count, as do most pairs with v_O at +2. Such states weren't searched in full. A state's energy is its cell's less the perfect cell's, with its electrons exchanged at the valence band's top and no reservoir for its atoms. Its nearest atoms are in Å from its middle. An atom's moment is the spin in its share of the cell, which can be a neighbour's dangling bond's. A small v is a vacancy.", "notes_with_values_in_HSE06_unless_they_name_another_method": [], "band_gap_eV": {"HSE06": 1.35, "r2SCAN": 1.03}, "binding_energies": {"at_fixed_charge": [{"reaction": "O_P(+1) + Sn_In(+1) → O_P–Sn_In(+2)", "binding_eV": {"HSE06": -0.45, "r2SCAN": -0.54, "r2SCAN_in_the_large_cell": -0.54}}, {"reaction": "O_P(0) + Sn_In(+1) + e⁻ → O_P–Sn_In(0)", "binding_eV": {"HSE06": 1.05}}], "by_fermi_level_in_HSE06": [{"fermi_level": "the valence band's top", "reaction": "O_P(+1) + Sn_In(+1) → O_P–Sn_In(+2)", "binding_eV": {"HSE06": -0.45}}, {"fermi_level": "mid-gap", "reaction": "O_P(+1) + Sn_In(+1) + 2 e⁻ → O_P–Sn_In(0)", "binding_eV": {"HSE06": -0.09}}, {"fermi_level": "the conduction band's bottom", "reaction": "O_P(0) + Sn_In(+1) + e⁻ → O_P–Sn_In(0)", "binding_eV": {"HSE06": 1.05}}], "between_neutral_defects_in_HSE06": {"binding_eV": {"HSE06": 1.05}, "with_their_carriers_in_the_crystal": ["Sn_In(+1)"]}, "further_apart_in_r2SCAN": {"charge": 2, "about": "Some pairings beyond nearest neighbours, on the nearest pair's kinds of site, each relaxed once at its spin, with no search. A negative energy means that it's bound more strongly.", "pairings": [{"sites_apart_Å": 4.9, "energy_above_the_nearest_pair_eV": {"r2SCAN": -0.36}}]}}, "stable_charges_in_HSE06": [2, 0], "charge_transition_levels": [{"transition": "(+2/0)", "above_valence_band_eV": {"HSE06": 0.49, "r2SCAN": 0.21, "r2SCAN_in_the_large_cell": 0.21}, "below_conduction_band_in_HSE06_eV": 0.86}], "levels_of_metastable_charges_between": [{"transition": "(+2/+1)", "above_valence_band_eV": {"HSE06": 0.57, "r2SCAN": 0.22}, "below_conduction_band_in_HSE06_eV": 0.78}, {"transition": "(+1/0)", "above_valence_band_eV": {"HSE06": 0.42, "r2SCAN": 0.21}, "below_conduction_band_in_HSE06_eV": 0.93}], "parts_alone": {"O_P": {"stable_charges_in_HSE06": [1, 0], "charge_transition_levels": [{"transition": "(+1/0)", "above_valence_band_eV": {"HSE06": 1.14, "r2SCAN": 0.87, "r2SCAN_in_the_large_cell": 0.86}, "below_conduction_band_in_HSE06_eV": 0.21}], "levels_at_or_just_beyond_an_edge_in_HSE06": [{"transition": "(0/-1)", "above_valence_band_eV": {"HSE06": 1.43, "r2SCAN": 1.14, "r2SCAN_in_the_large_cell": 1.12}, "below_conduction_band_in_HSE06_eV": -0.08}]}, "Sn_In": {"stable_charges_in_HSE06": [1], "charge_transition_levels": []}}, "states": [{"method": "HSE06, with r²SCAN's change to the finer mesh in its energy", "charge": 2, "stable_for_fermi_levels_eV": [0.0, 0.49], "net_spin_μB": 0, "structure": "One Sn lies on a 4-fold site of In, with 1 O at 2.08 Å and 3 P at 2.52 to 2.56 Å. One O lies 0.53 Å from a 4-fold site of P, with 1 Sn at 2.08 Å and 2 In at 2.31 Å. Those two atoms are 2.08 Å apart.", "energy_eV": {"HSE06": -236.295}, "of_which_Kumagai_Oba_correction_eV": 0.302, "nearest_atoms": ["Sn -0.53 0.72 0.53", "O 0.53 -0.72 -0.53", "In 2.17 -1.94 0.55", "In -0.55 -1.94 -2.17", "P -2.06 -0.58 2.06", "P -1.98 2.30 -0.88", "P 0.88 2.29 1.98", "In 2.66 1.21 -2.66"], "next_state_found": {"method": "HSE06, with r²SCAN's change to the finer mesh in its energy", "higher_by_eV": {"HSE06": 0.1}, "net_spin_μB": 0, "structure": "One O lies 0.43 Å from a 4-fold site of P, with 1 Sn at 2.03 Å and 1 In at 2.20 Å. One Sn lies on a 4-fold site of In, with 1 O at 2.03 Å and 3 P at 2.54 to 2.57 Å. Those two atoms are 2.03 Å apart."}}, {"method": "HSE06, with r²SCAN's change to the finer mesh in its energy", "charge": 1, "stable_for_fermi_levels_eV": null, "net_spin_μB": 1, "structure": "One Sn lies on a 4-fold site of In, with 3 P at 2.55 Å and 1 O at 3.13 Å. One O lies 0.55 Å from a 4-fold site of P, with 3 In at 2.20 Å. Those two atoms are 3.13 Å apart. Its largest moments, in μB, are 0.39 on Sn, 0.10 on O, 0.10 on P, 0.10 on P and 0.10 on P.", "energy_eV": {"HSE06": -235.727}, "of_which_Kumagai_Oba_correction_eV": 0.067}, {"method": "HSE06, with r²SCAN's change to the finer mesh in its energy", "charge": 0, "stable_for_fermi_levels_eV": [0.49, 1.35], "net_spin_μB": 0, "structure": "One Sn lies on a 4-fold site of In, with 3 P at 2.62 Å and 1 O at 3.13 Å. One O lies 0.85 Å from a 4-fold site of P, with 3 In at 2.16 Å. Those two atoms are 3.13 Å apart.", "energy_eV": {"HSE06": -235.307}, "of_which_Kumagai_Oba_correction_eV": 0, "nearest_atoms": ["Sn 0.91 0.90 -0.90", "O -0.91 -0.90 0.90", "In -1.84 -1.84 -0.81", "In 0.81 -1.83 1.83", "In -1.84 0.81 1.84", "P 2.54 2.55 0.32", "P 2.54 -0.31 -2.54", "P -0.31 2.54 -2.54", "P -3.40 -3.40 0.46", "P -3.40 -0.46 3.40", "P -0.46 -3.40 3.40"]}], "search": {"charges_tried": [-2, -1, 0, 1, 2, 3, 4], "r2SCAN_relaxations_in_the_small_cell": 337, "r2SCAN_relaxations_in_the_main_cell": 35, "HSE06_relaxations": 7}, "host_crystal": {"lattice": "relaxed in r²SCAN", "primitive_cell_Å": ["2.9536 -2.9536 0.0000", "-2.9536 0.0000 -2.9536", "2.9536 2.9536 0.0000"], "atoms_Å": ["In 0.0000 0.0000 0.0000", "P 1.4768 -1.4768 -1.4768"], "static_permittivity_in_r2SCAN_xx_yy_zz": [12.7, 12.7, 12.7], "supercells": {"small": {"atoms": 64, "nearest_image_Å": 11.8}, "main": {"atoms": 216, "nearest_image_Å": 17.7, "matrix": [[-3, -6, -3], [-3, 0, 3], [-3, 0, -3]], "k_point": [0.23, -0.23, -0.25]}, "large": {"atoms": 512, "nearest_image_Å": 23.6}}}, "run_times": ["search of many r²SCAN relaxations, four at a time, in the small cell, 11 runs (64 atoms): 957 to 2,051 s each on 16 vCPUs (AMD EPYC).", "r²SCAN relaxation, in the main cell, 37 runs: 4 to 18 s each on one H100.", "HSE06 band edges, in the primitive cell (2 atoms): 10 s on 32 vCPUs (AMD EPYC).", "r²SCAN band edges, in the primitive cell, 2 runs (2 atoms): 5 to 24 s each on 32 vCPUs (AMD EPYC).", "HSE06 relaxation, in the main cell, 8 runs: 12 to 45 s each on one H100.", "r²SCAN single point, in the main cell on 2×2×2 k-points, 14 runs: 8 to 15 s each on one H100.", "r²SCAN single point, in the main cell, 4 runs: 4 to 6 s each on one H100.", "r²SCAN relaxation, in the large cell, 3 runs: 12 to 22 s each on one H100."]}